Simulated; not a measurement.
{"formula": "GeSiSe3", "space_group": "C2/m", "property": "Bader charges", "method": {"name": "r²SCAN+rVV10, with Bader's analysis of the density", "program": "our DFT code", "known_error": "In our tests on over 100 crystals, our DFT code's and VASP's mean charges of an element differed by 0.01 e in the median, and by about 0.3 e at most, in perchlorates, where our DFT code's match a calculation with all the electrons."}, "notes": ["Sites are numbered by element in the order of the structure's list, and are given only where an element's atoms differ by 0.05 e or more.", "A Bader charge is not an oxidation state: in a salt it's usually smaller, and in an alloy it also counts how the atoms share the space.", "Our own script averages the atoms' charges, and gives any maximum of the density on a bond between two like atoms of a non-metal or metalloid to those atoms."], "caution": "The crystal's structure or ground state is in some doubt; see the notes after the results.", "values": {"mean_charges_e": {"Ge": 0.7, "Si": 2.13, "Se": -0.94}, "charges_of_unlike_sites_e": {"Se1": -1.05, "Se2": -0.96, "Se3": -0.82}, "mean_basin_volumes_Å3": {"Ge": 22.1, "Si": 8.9, "Se": 31.7}}, "structure": {"cell": {"a": 11.943, "b": 3.627, "c": 11.646, "beta": 91.08}, "sites": [["Ge", "4i", 0.101, 0, 0.1245], ["Si", "4i", 0.3911, 0, 0.296], ["Se", "4i", 0.1478, 0, 0.5868], ["Se", "4i", 0.312, 0, 0.1205], ["Se", "4i", 0.4155, 0, 0.7193]], "relaxed_in": "r²SCAN+rVV10", "starting_structure": "a calculated one from the Alexandria database"}, "ground_state": {"method": "r²SCAN+rVV10", "program": "our DFT code", "energy_above_hull_meV_per_atom": 63, "magnetic_order": "none"}, "notes_on_the_results": {"notes": ["The remaining notes are on the crystal's structure and ground state.", "At its size, the gap in r²SCAN+rVV10 is typically 20 to 40% too narrow, by our tests, and can be under half the real one."]}, "run_times": {"this_property": ["Our DFT code, r²SCAN+rVV10 single point with Bader charges (10 atoms, 160 k-points): 9 s on 16 vCPUs (AMD EPYC)."]}}